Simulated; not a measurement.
{"formula": "RbNa2BO3", "space_group": "Pmmn", "property": "effective masses", "method": {"name": "r²SCAN without spin–orbit coupling or phonons, as the bare bands' conductivity masses, averaged over each edge's carriers at 300 K", "program": "The DFT code and BoltzTraP2 26.3.1", "known_error": "In our tests against HSE06 with spin–orbit coupling, r²SCAN's mean masses were 8% off for the electrons of 12 semiconductors and 13% off for the holes of nine, which were mostly too light."}, "notes": ["A carrier's mass is the harmonic mean over directions.", "The distance to the next band is the least at one k-point, among the states within 0.1 eV of the edge.", "Coordinates of k are in the reciprocal axes of the conventional cell.", "The remaining notes are on the crystal's structure and ground state.", "The gap in r²SCAN is typically 20 to 30% too narrow, by our tests."], "values": {"electron_mass_mₑ": 0.47, "electron_masses_by_direction_mₑ": {"along b": 0.38, "along c": 0.51, "along a": 0.55}, "electron_density_of_states_mass_mₑ": 0.47, "effective_density_of_conduction_states_at_300_K_per_cm3": 8.1e+18, "conduction_bottom_at": "Γ", "distance_to_the_next_conduction_band_eV": 2.59, "hole_mass_mₑ": 2.8, "hole_masses_by_direction_mₑ": {"along a": 1.6, "along c": 2.6, "along b": 14}, "hole_density_of_states_mass_mₑ": 3.5, "effective_density_of_valence_states_at_300_K_per_cm3": 1.6e+20, "valence_top_at": "zone-boundary point k = (0, 0, 0.5)", "distance_to_the_next_valence_band_eV": 0.0}, "structure": {"origin_choice": 2, "cell": {"a": 5.668, "b": 6.084, "c": 5.526}, "sites": [["Rb", "2a", 0.25, 0.25, 0.1104], ["Na", "4e", 0.25, 0.5187, 0.6343], ["B", "2b", 0.25, 0.75, 0.2133], ["O", "2b", 0.25, 0.75, 0.9639], ["O", "4f", 0.5398, 0.25, 0.655]], "relaxed_in": "r²SCAN", "starting_structure": "a measured one from the Crystallography Open Database"}, "ground_state": {"method": "r²SCAN", "program": "dft", "energy_above_hull_meV_per_atom": 0, "magnetic_order": "none"}, "run_times": {"this_property": ["r²SCAN single point with band energies, 2 runs (14 atoms, 54 k-points): 7 s (bands at 63 k-points) and 8 s (bands at 35 k-points) on 4 vCPUs (AMD EPYC).", "r²SCAN single point with band energies, 4 runs (14 atoms, 54 k-points): from 7 s (bands at 191 k-points) to 14 s (bands at 320 k-points) on 16 vCPUs (AMD EPYC), summing to 35 s.", "BoltzTraP2, band interpolation and Boltzmann transport (14 atoms, 3 bands, 404 irreducible k-points): 11 s on 4 vCPUs (AMD EPYC).", "Together these used 11 vCPU-minutes."]}}